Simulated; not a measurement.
{"formula": "C4H6AgN3", "space_group": "I-42d", "property": "orbital make-up of the electronic states", "method": {"name": "r²SCAN+rVV10, with Löwdin's projections of the states", "program": "our DFT code", "known_error": "In our tests on 61 crystals, our DFT code and VASP agreed within 0.05 eV on a centre and 1 point on a share nine times in ten, but another choice of orbitals often changes a share by 10 to 60% of itself, and typically moves a centre by 0.1 eV, or by 0.3 for an early metal's d and 0.7 for a metal's p."}, "notes": ["Our DFT code projects the states on free atoms' orbitals, made orthogonal by Löwdin's method, and our own script averages over energy, so counts and shares are approximate.", "A shell's centre is the mean energy of the middle 80% of its filled states, over all its element's atoms, and its marks are the means around their 10% and 90% points. Its count includes its share of the bonds, so a formally empty shell has one too.", "Energies are from the valence-band top, and states are counted down to −12 eV. A shell may have gaps between its marks, so its centre is a mean and needn't be a level. Weight in a distant band can pull a mark far out, and the centre too.", "The shares of the highest filled and the lowest empty state are means over any states that are degenerate with them. Those within 0.3 eV can differ, since a flatter band nearby can outweigh that state.", "The remaining notes are on the crystal's structure and ground state.", "The gap in r²SCAN+rVV10 is typically 20 to 30% too narrow, by our tests."], "caution": "Some of these results are doubtful; see the notes after them.", "structure": {"cell": {"a": 14.864, "c": 4.901}, "sites": [["Ag", "8d", 0.1836, 0.25, 0.125], ["C", "16e", 0.0027, 0.639, 0.5018], ["C", "16e", 0.0325, 0.7025, 0.2869], ["N", "8d", 0.0233, 0.25, 0.125], ["N", "16e", 0.1183, 0.7194, 0.2301], ["H", "16e", 0.0483, 0.17, 0.6186], ["H", "16e", 0.0278, 0.0789, 0.8372], ["H", "16e", 0.0597, 0.619, 0.6281]], "relaxed_in": "r²SCAN+rVV10", "starting_structure": "a measured one from the Crystallography Open Database"}, "values": {"filled_shells": {"Ag 4d": {"electrons_per_atom": 9.8, "centre_eV": -2.65, "lower_mark_eV": -4.4, "upper_mark_eV": -1.1}, "C 2p": {"electrons_per_atom": 2.7, "centre_eV": -5.94, "lower_mark_eV": -9.0, "upper_mark_eV": -2.9}, "N 2p": {"electrons_per_atom": 3.6, "centre_eV": -4.98, "lower_mark_eV": -10.3, "upper_mark_eV": -1.5}, "H 1s": {"electrons_per_atom": 0.6, "centre_eV": -5.88, "lower_mark_eV": -8.6, "upper_mark_eV": -4.2}}, "shares_within_0.3_eV_of_the_valence_band_top_percent": {"Ag 4d": 53, "N 2p": 28, "C 2p": 2, "the rest": 17}, "shares_within_0.3_eV_of_the_conduction_band_bottom_percent": {"N 2p": 16, "C 2p": 12, "H 1s": 11, "Ag 4d": 6, "the rest": 55}, "shares_of_the_highest_filled_state_percent": {"Ag 4d": 53, "N 2p": 28, "C 2p": 2, "the rest": 16}, "shares_of_the_lowest_empty_state_percent": {"C 2p": 17, "H 1s": 17, "N 2p": 16, "Ag 4d": 3, "the rest": 47}}, "ground_state": {"method": "r²SCAN+rVV10", "program": "our DFT code", "energy_above_hull_meV_per_atom": 179, "magnetic_order": "none"}, "notes_on_the_results": {"notes": ["What a shell has below the lowest energy that is counted, as in the 2s bands of N, O and F, is left out, so its count can be short. That limit may run through a band here, so the marks and centres of N 2p may depend on it.", "The rest of the states lies in shells that aren't named, such as most elements' outer s, or in no orbital, as between the atoms. At the conduction-band bottom it is so large that the named shells are a poor description. Most metals' empty p shells aren't projected on, so their neighbours' counts and shares take in part of that weight.", "The remaining notes are on the crystal's structure and ground state.", "Its volume ends 7% smaller than in the measured structure from which it began.", "Learned potentials relaxed some other structures of this formula and put them higher, and DFT didn't calculate them, so one may still be lower."]}, "run_times": {"this_property": ["Our DFT code, r²SCAN+rVV10 single point with density of states (56 atoms, 6×6×6 k-mesh, 12×12×12 k-mesh for the density of states): 4.2 min on 16 vCPUs (AMD EPYC)."]}}